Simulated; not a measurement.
{"formula": "BaLaFe2O6", "space_group": "Fm-3m", "property": "band gap", "method": {"name": "HSE06, without phonons or spin–orbit coupling", "program": "dft", "known_error": "In our tests HSE06 left no gap in two magnets that are measured to have one of about 1 eV or more."}, "notes": ["The calculation keeps the crystal's symmetry, so it could miss a gap that needs orbitals or charges to order, or atoms to pair.", "The remaining notes are on the crystal's structure and ground state.", "r²SCAN+U can choose the wrong magnetic order, or give one to a crystal that really has none."], "caution": "The crystal's structure or ground state is in some doubt; see the notes after the results.", "values": {"band_gap_eV": 0.0, "sizes_of_the_largest_moments_within_atomic_spheres_μB": {"Fe": 3.78, "O": 0.12}}, "structure": {"cell": {"a": 7.871}, "sites": [["Ba", "4a", 0, 0, 0], ["La", "4b", 0.5, 0.5, 0.5], ["Fe", "8c", 0.25, 0.25, 0.25], ["O", "24d", 0, 0.25, 0.25]], "relaxed_in": "r²SCAN+U (U = 2.5 eV on Fe)", "starting_structure": "a calculated one from the Materials Project"}, "ground_state": {"method": "r²SCAN+U", "program": "dft", "energy_above_hull_meV_per_atom": 48, "band_gap_eV": 0.0, "magnetic_order": "antiferromagnetic", "kind_of_order_is_decided_in_this_method": false}, "notes_on_the_results": {"notes": ["The remaining notes are on the crystal's structure and ground state.", "Another structure of this formula, one built by analogy with a form of BaLaMn₂O₆, in space group P4/mmm, lies 44 meV per atom below the crystal.", "The magnetic order is undecided, since the lowest states are too close to rank with confidence.", "The crystal comes out as a metal with its U, which suits insulators: a U favours moments, and an order of charges or orbitals that would open a gap can be missed."]}, "run_times": {"this_property": ["HSE06 single point with band energies, 2 runs (40 atoms, 36 k-points, bands at 7 k-points, spin-polarised): 3.0 to 3.4 min each on 32 vCPUs (Intel Xeon).", "PBEsol+U single point, 2 runs (40 atoms, 9 k-points, spin-polarised): 10 to 11 s each on 4 vCPUs (Intel Xeon).", "PBEsol+U search for the lowest filling of the orbitals (40 atoms, 9 k-points, spin-polarised, light settings): 59 s on 4 vCPUs (Intel Xeon).", "Together these used 3.5 vCPU-hours."]}}